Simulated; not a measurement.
{"formula": "Ba2InGe", "space_group": "Amm2", "property": "magnetic ground state among collinear orders", "method": {"name": "r²SCAN", "program": "dft", "known_error": "On metals with no moment on V to Ni or in an f shell in our tests, it told rightly whether a magnet has a net moment or is an antiferromagnet in 4 of 7, gave moments to 7 of 18 that have no magnetic order, and made weak magnets' moments several times too large. Its competing phases and elements may have used any of our builds. Put on one zero, their energies agreed within 0.13 meV per atom in nine of ten, but about one magnetic run in fifty ended in another state."}, "notes": ["The moments are spins alone, and a site's is that within a sphere whose radius is about 0.4 of its atom's shortest bond.", "A label such as Ba1 counts that element's sites, in the structure's order."], "caution": "Some of these results are doubtful; see the notes after them.", "structure": {"cell": {"a": 4.577, "b": 5.127, "c": 12.727}, "sites": [["Ba", "2a", 0, 0, 0], ["Ba", "2b", 0.5, 0, 0.2778], ["In", "2a", 0, 0, 0.6997], ["Ge", "2b", 0.5, 0, 0.5682]], "relaxed_in": "r²SCAN", "starting_structure": "a guess, made by putting other elements into a known structure and scaling its cell"}, "values": {"magnetic_order": "ferromagnetic", "kind_of_order_is_decided_in_this_method": false, "net_moment_μB_per_formula_unit": 0.54, "magnetisation_T": 0.042, "site_moments_μB": {"Ba1": 0.04, "Ba2": 0.07, "In": 0.07}, "spin_polarisation_at_fermi_level_percent": -40, "list_of_orders": [{"order": "parallel spins", "energy_meV_per_magnetic_atom": 0}, {"order": "no moments", "energy_meV_per_magnetic_atom": 5.4}]}, "ground_state": {"method": "r²SCAN", "program": "dft", "energy_above_hull_meV_per_atom": 28}, "notes_on_the_results": {"notes": ["By their coarse meshes of k-points, the list's energies can be several meV off.", "The polarisation is averaged over about 0.1 eV, and is negative since it favours the minority spin.", "Another structure of this formula, one from Alexandria in space group P2_1/m, lies 6 meV per atom below the crystal.", "The magnetic order is undecided, since no order with opposed spins was tried. The values are for parallel spins. DFT often gives a metal weak moments that the real one lacks, so this one's may not be real.", "This is the lowest state found from two collinear starts. The list's distances and energies, per Ba or In atom, are from rougher runs with fewer k-points, on the structure relaxed from parallel spins. With the two compared states relaxed and with the full k-points, the best other state lies 4.6 meV per Ba or In atom higher."]}}